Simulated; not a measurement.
{"formula": "Sr2PtSbO6", "space_group": "C2/m", "property": "orbital make-up of the electronic states", "method": {"name": "r²SCAN, with Löwdin's projections of the states", "program": "our DFT code", "known_error": "In our tests on 61 crystals, our DFT code and VASP agreed within 0.05 eV on a centre and 1 point on a share nine times in ten, but another choice of orbitals often changes a share by 10 to 60% of itself, and typically moves a centre by 0.1 eV, or by 0.3 for an early metal's d and 0.7 for a metal's p."}, "notes": ["Our DFT code projects the states on free atoms' orbitals, made orthogonal by Löwdin's method, and our own script averages over energy, so counts and shares are approximate.", "A shell's centre is the mean energy of the middle 80% of its filled states, over all its element's atoms, and its marks are the means around their 10% and 90% points. Its count includes its share of the bonds, so a formally empty shell has one too.", "What a shell has below the lowest energy that is counted, as in the 2s bands of N, O and F, is left out, so its count can be short.", "Energies are from the valence-band top, and states are counted down to −12 eV, or −17 for Sb 5s. A shell may have gaps between its marks, so its centre is a mean and needn't be a level. Weight in a distant band can pull a mark far out, and the centre too.", "The shares of the highest filled and the lowest empty state are means over any states that are degenerate with them. Those within 0.3 eV can differ, since a flatter band nearby can outweigh that state.", "The rest of the states lies in shells that aren't named, such as most elements' outer s, or in no orbital, as between the atoms. Most metals' empty p shells aren't projected on, so their neighbours' counts and shares take in part of that weight.", "The empty d shell of Sr is projected on for the shares, and not for the counts.", "The d shell of Sr is wide enough to take in part of the neighbours' states, so its weight in the filled states can be too high.", "These states are calculated without spin–orbit coupling, which would split Pt 5d and Sb 5p.", "The remaining notes are on the crystal's structure and ground state.", "With spin–orbit coupling a gap in r²SCAN is usually too narrow, so it needn't be nearer the real one than the gap without.", "The magnetic orders were compared without spin–orbit coupling, which is strong on Pt, and can change which is lowest.", "r²SCAN can choose the wrong magnetic order, or give one to a crystal that really has none."], "caution": "The crystal's structure or ground state is in some doubt; see the notes after the results.", "structure": {"cell": {"a": 11.077, "b": 5.426, "c": 4.98, "beta": 109.61}, "sites": [["Sr", "4i", 0.2324, 0, 0.7151], ["Pt", "2a", 0, 0, 0], ["Sb", "2d", 0, 0.5, 0.5], ["O", "4i", 0.3261, 0, 0.2334], ["O", "8j", 0.073, 0.2468, 0.2952]], "relaxed_in": "r²SCAN", "starting_structure": "a calculated one from the Alexandria database"}, "values": {"filled_shells": {"Pt 5d": {"electrons_per_atom": 7.9, "centre_eV": -2.77, "lower_mark_eV": -6.1, "upper_mark_eV": -0.3}, "Sb 5s": {"electrons_per_atom": 0.7, "centre_eV": -8.17, "lower_mark_eV": -9.2, "upper_mark_eV": -4.0}, "Sb 5p": {"electrons_per_atom": 1.1, "centre_eV": -4.9, "lower_mark_eV": -6.9, "upper_mark_eV": -2.0}, "O 2p": {"electrons_per_atom": 5.1, "centre_eV": -2.77, "lower_mark_eV": -6.0, "upper_mark_eV": -0.9}}, "shares_within_0.3_eV_of_the_valence_band_top_percent": {"O 2p": 49, "Pt 5d": 47, "Sr 4d": 2, "the rest": 2}, "shares_within_0.3_eV_of_the_conduction_band_bottom_percent": {"Pt 5d": 50, "O 2p": 45, "Sr 4d": 2, "the rest": 2}, "shares_of_the_highest_filled_state_percent": {"O 2p": 49, "Pt 5d": 47, "Sr 4d": 2, "the rest": 2}, "shares_of_the_lowest_empty_state_percent": {"Pt 5d": 52, "O 2p": 42, "Sr 4d": 3, "Sb 5p": 1, "the rest": 3}}, "ground_state": {"method": "r²SCAN", "program": "our DFT code", "energy_above_hull_meV_per_atom": 64, "magnetic_order": "antiferromagnetic"}, "notes_on_the_results": {"notes": ["The remaining notes are on the crystal's structure and ground state.", "Without a U, the gap in r²SCAN of a compound with moments on an open d shell can be several times too narrow."]}, "run_times": {"this_property": ["Our DFT code, r²SCAN single point with density of states, 2 runs (20 atoms, 100 k-points, 720-point k-mesh for the density of states, spin-polarised): 3.1 to 5.2 min each on 16 vCPUs (AMD EPYC).", "Of these, the runs added for the analysis of the shells (methods run: r²SCAN) used 50 vCPU-minutes.", "Of these, the runs added for the analysis of the band edges (methods run: r²SCAN) used 84 vCPU-minutes.", "A calculation may also rest on runs that weren't added for it."]}}